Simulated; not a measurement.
{"formula": "MgCrRh2", "space_group": "P4/mmm", "property": "magnetic ground state among collinear orders", "method": {"name": "r²SCAN", "program": "dft", "known_error": "On metals of V to Ni other than oxides and halides in our tests, it told rightly whether a magnet has a net moment or is an antiferromagnet in 82 of 96, made strong magnets' net moments 14% too large on average, and gave moments to 13 of 22 that have no magnetic order. Its competing phases and elements may have used any of our builds. Put on one zero, their energies agreed within 0.13 meV per atom in nine of ten, but about one magnetic run in fifty ended in another state."}, "notes": ["The moments are spins alone, and a site's is that within a sphere whose radius is about 0.4 of its atom's shortest bond.", "r²SCAN puts the magnetic metals Cr, Fe and Co too low in energy beside many of their compounds, so one that has been made can seem unstable, most of all where that element is among its competing phases.", "Plain r²SCAN's moments in the antiferromagnetic metals that we tested were about right where the measured ones are large, but 1 to 2 μB too high where those are about 2 μB or less. Plain r²SCAN also gives moments, small or large, to many metals that have no magnetic order."], "caution": "Some of these results are doubtful; see the notes after them.", "values": {"magnetic_order": "antiferromagnetic", "kind_of_order_is_decided_in_this_method": true, "net_moment_μB_per_formula_unit": 0.0, "site_moments_μB": {"Cr": [2.68, -2.68]}, "list_of_orders": [{"order": "the ground state's order (spins opposed in half of the Cr–Cr pairs at 3.03 Å, all at 4.28 Å and all at 6.18 Å)", "energy_meV_per_magnetic_atom": -85}, {"order": "spins opposed in all of the Cr–Cr pairs at 3.03 Å, none at 4.28 Å and all at 6.18 Å", "energy_meV_per_magnetic_atom": -74}, {"order": "spins opposed in all of the Cr–Cr pairs at 3.03 Å, none at 4.28 Å and none at 6.18 Å", "energy_meV_per_magnetic_atom": -65}, {"order": "spins opposed in half of the Cr–Cr pairs at 3.03 Å, all at 4.28 Å and none at 6.18 Å", "energy_meV_per_magnetic_atom": -53}, {"order": "parallel spins", "energy_meV_per_magnetic_atom": 0}]}, "structure": {"cell": {"a": 3.038, "c": 6.148}, "sites": [["Mg", "1a", 0, 0, 0], ["Cr", "1b", 0, 0, 0.5], ["Rh", "2h", 0.5, 0.5, 0.2654]], "relaxed_in": "r²SCAN", "starting_structure": "a calculated one from the Alexandria database"}, "ground_state": {"method": "r²SCAN", "program": "dft", "energy_above_hull_meV_per_atom": 3}, "notes_on_the_results": {"notes": ["By their coarse meshes of k-points, the list's energies can be several meV off.", "Spins are opposed in half of the Cr–Cr pairs at 3.04 Å and in all at 4.30 Å. The spins form alternating (101) layers, 2.7 Å apart.", "This is the lowest state found from eight collinear starts. The list's distances and energies, per Cr, are from rougher runs with fewer k-points, on the structure relaxed from parallel spins. With the two compared states relaxed and with the full k-points, this state lies 89 meV per Cr below parallel spins. The list leaves out further states, from −20 up."]}}